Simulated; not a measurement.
{"formula": "TlCuUS3", "space_group": "Cmcm", "property": "effective masses", "method": {"name": "r²SCAN without spin–orbit coupling or phonons, as the bare bands' conductivity masses, averaged over each edge's carriers at 300 K", "program": "The DFT code and BoltzTraP2 26.3.1", "known_error": "We have no test on magnets or on bands as narrow as its holes', whose masses depend strongly on the functional, and whose real carriers often hop as small polarons."}, "notes": ["A carrier's mass is the harmonic mean over directions.", "The distance to the next band is the least at one k-point, among the states within 0.1 eV of the edge.", "A density-of-states mass is that of one band with both spins which would hold as many carriers.", "The moments are held in their order, which a real crystal may have lost at 300 K. Another order, even of nearly the same energy, can halve or double a heavy mass.", "Values are capped at 50 mₑ. A heavier mass is only rough, and the interpolation's noise can make it far too light.", "In reality an actinide's 5f bands are much changed by spin–orbit coupling and by correlation, which are left out, so the figures for any edge that is made of them are only a rough guide.", "Coordinates of k are in the reciprocal axes of the conventional cell.", "The remaining notes are on the crystal's structure and ground state.", "A partly filled 5f shell has several states in r²SCAN, and a calculation can end in one that is up to 0.1 eV per atom above the lowest, with another gap and another ranking of the magnetic orders.", "The ground state's moments on uranium are the spins alone, without the orbital moments that spin–orbit coupling brings. The real moments on uranium, and their order, may be quite different, or they may vanish.", "r²SCAN puts the filled 5f levels of uranium too high and the empty ones too low, so the real gap may be much wider than r²SCAN's.", "With spin–orbit coupling a gap in r²SCAN is usually too narrow, so it needn't be nearer the real one than the gap without.", "r²SCAN can choose the wrong magnetic order, or give one to a crystal that really has none."], "caution": "Some of these results are doubtful; see the notes after them.", "structure": {"cell": {"a": 3.964, "b": 14.081, "c": 10.39}, "sites": [["Tl", "4c", 0, 0.2546, 0.25], ["Cu", "4c", 0, 0.5361, 0.25], ["U", "4a", 0, 0, 0], ["S", "4c", 0, 0.9421, 0.25], ["S", "8f", 0, 0.3758, 0.5644]], "relaxed_in": "r²SCAN", "starting_structure": "a calculated one from the Alexandria database"}, "values": {"electron_mass_mₑ": 2.1, "electron_masses_by_direction_mₑ": {"along c": 1.0, "along a": 3.0, "along b": 8.0}, "electron_density_of_states_mass_mₑ": 2.3, "effective_density_of_conduction_states_at_300_K_per_cm3": 8.6e+19, "conduction_bottom_at": "near k = (0.4, 1, 0)", "distance_to_the_next_conduction_band_of_its_spin_eV": 0.26, "distance_to_the_conduction_bottom_of_the_other_spin_eV": 1.02, "hole_mass_mₑ": 8.6, "hole_masses_by_direction_mₑ": {"along c": 4.8, "along a": 8.0, "along b": "over 50"}, "hole_density_of_states_mass_mₑ": 10, "effective_density_of_valence_states_at_300_K_per_cm3": 8.4e+20, "valence_top_at": "Γ", "distance_to_the_next_valence_band_of_its_spin_eV": 0.0, "distance_to_the_valence_top_of_the_other_spin_eV": 0.68}, "ground_state": {"method": "r²SCAN", "program": "dft", "energy_above_hull_meV_per_atom": 0, "magnetic_order": "ferromagnetic", "kind_of_order_is_decided_in_this_method": false}, "notes_on_the_results": {"notes": ["Spin–orbit coupling, which is left out, takes much of r²SCAN's gap, so the real masses may be far from these, and even several times lighter.", "Holes, whose edge lies at Γ: 4.78 mₑ along c, 7.96 along a and 74 along b, with a harmonic mean of 8.61. Their density-of-states mass, that of one band with both spins which would hold as many carriers as all their valleys do, is 10.4 mₑ. At the edge's own wavevector, the next band of its spin lies 0.01 eV lower. Among the states within 0.1 eV of the edge, that vertical distance falls to zero. The other spin's edge lies about 0.68 eV lower.", "The gap of these bands, 0.38 eV, is well under HSE06's, 2.03, so their edges may be other states than the real ones, or have other shapes.", "The remaining notes are on the crystal's structure and ground state.", "The magnetic order is undecided, since the lowest states are too close to rank with confidence."]}, "run_times": {"this_property": ["r²SCAN single point with band energies, 6 runs (12 atoms, 160 k-points, spin-polarised): from 26 s (bands at 2 k-points) to 56 s (bands at 265 k-points) on 16 vCPUs (Intel Xeon), summing to 4.5 min.", "BoltzTraP2, band interpolation and Boltzmann transport (12 atoms, 8 bands, 526 irreducible k-points): 5 s on 4 vCPUs (Intel Xeon).", "Together these used 72 vCPU-minutes."]}}